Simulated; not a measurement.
{"fragment": "Ir", "formula": "Ir", "covered_by": "Si*, 24 in the cell, or 15.3 a nm²", "face": "IrSi(011)", "about": "Part of a network of reactions for the thermal atomic layer deposition of IrSi on itself. The slab was cut from the crystal at rev-vdW-DF2's lattice (a = 5.556, b = 3.295, c = 6.265 Å), and is 7.4 Å thick, with its lowest 50% of atoms held and Si outermost. In rev-vdW-DF2 it had the lowest surface energy, by only 1 to 3%, of 38 endings of 9 low-index faces that aren't polar, each in its smallest cell, at chemical potentials midway between those of the film's equilibria with its two neighbouring solids. In rev-vdW-DF2's tests of this slab with Cl, CO and an adatom, a finer k-mesh than the energies' moved an energy of adsorption by up to 0.03 eV (1.6%), and more held layers by 0.07 eV (4.1%), where the percentages are of those energies' mean size.", "method": "Plane-wave PAW DFT in our DFT code. rev-vdW-DF2 made the structures and vibrations, from starts that learned potentials proposed, and r²SCAN+rVV10, optB88-vdW and RPBE are single points on those structures. optB88-vdW is close kin to rev-vdW-DF2, so their agreement shows little. RPBE has no dispersion, so it binds large fragments too weakly, to the slab and to each other. A star marks what is adsorbed. Energies are electronic, with no zero-point energy unless they say so. PET-MAD ran with D3 dispersion. The slab is Ir48Si48, with its lowest 48 atoms held, in a cell of 1.57 nm² by 25 Å, with a dipole correction. Its k-mesh is 2×2 shifted for structures and 2×2 shifted for energies, which are extrapolated from a Gaussian smearing of 0.2 eV. Each energy had a search for lower electronic states. rev-vdW-DF2's also tested for a magnet, and the other methods have spin only where it found one. In a bond or a structure the slab's atoms are marked (s) and the layer's (l), and z is from the slab's highest atom under the layer alone. Atoms count as bonded within 1.22 times the sum of their covalent radii plus 0.1 Å, and hollows of different stacking aren't told apart. Wavenumbers are with the slab held still, so by the reduced mass the stretch of a bond to one of its atoms is too low, by up to about half where that atom is much the lighter. The layer is held still too, so the stretch of a heavy atom's bond to one of its light atoms can be several times too low. The layer serves as the surface. Its atoms stay near their places in the lowest arrangement found in which all touch the slab, and none of the slab's moves by over about 1.8 Å. Each energy is taken against that layer alone. Whatever the equation names is added to the whole layer. Whether such a layer would form, or last at a process's temperature, isn't tested here.", "the_layer_alone_in_rev-vdW-DF2": {"copies_by_their_bonds": {"Si to 2 Ir and 1 Si": 7, "Si to 1 Si": 7, "Si to 1 Ir and 1 Si": 6, "Si to 1 Ir and 2 Si": 3, "Si to 2 Ir": 1}, "contacts_of_bonding_length_between_copies": {"Si–Si": 36}}, "known_errors": ["Against 9 binding energies of H, O and small molecules on Ru, Rh and Ir, derived from measurements, the mean absolute error was 0.33 eV (29% of the mean size) in rev-vdW-DF2, 0.49 (43%) in r²SCAN+rVV10, 0.33 (29%) in optB88-vdW and 0.29 (25%) in RPBE. In rev-vdW-DF2, all of them were too strong. RPBE's error is mostly that of NH₃ and two alkanes, which it binds too weakly or not at all. In rev-vdW-DF2, 7 differences between them of over 0.2 eV (0.61 on average) were 25% off, and 100% had the right sign. So rev-vdW-DF2 missed our pass mark (0.2 eV and 25%, with differences under 50% off and 85% right in sign). Trends between faces are barely tested. No measured case had a halogen, a precursor or a large ligand, or was on Mo or a compound.", "That check is of clean faces. Among spectators only two values were checked, water's binding among O on Ru and CO's barrier to burning among O on Rh (with 0.44 of a layer, against the measured 0.5), and the mean absolute error was 0.18 eV (20% of the mean size) in rev-vdW-DF2, 0.33 (37%) in r²SCAN+rVV10, 0.18 (21%) in optB88-vdW and 0.27 (30%) in RPBE. These are too few for a pass.", "A lower arrangement may exist. A fragment that is no step's reactant has seldom had such a start.", "Of 161 random states and tops on covered faces, a search twice as long from another seed found one lower by over 0.1 eV for 29 (18%), by 1.12 eV at most, and only a higher one for 25. It found one for 1 of the 2 that had none.", "In 14 random cases with no spin in the narrower cells, VASP's r²SCAN+rVV10 gave the saddles' heights over their two ends within 0.008 eV of this program's on average (1.0% of their mean size), and 0.04 eV at worst."], "search": "The learned potential PET-MAD relaxed 32 starts. Another learned potential relaxed the lowest again, with more starts. DFT relaxed 4 of the proposed structures. The given state is from one that was taken from the path of a step.", "reaction": "Ir(solid) → Ir*", "its_energy_eV": {"covered": {"rev-vdW-DF2": -1.06, "r²SCAN+rVV10": -1.19, "optB88-vdW": -1.09, "RPBE": -1.12, "range": "0.13 eV, 12% of their mean size (0.13 eV without RPBE)", "signs": "agree"}, "clean": {"rev-vdW-DF2": 1.2, "r²SCAN+rVV10": 1.33, "optB88-vdW": 1.1, "RPBE": 1.08}}, "rise_from_the_clean_face_eV": {"rev-vdW-DF2": -2.26, "r²SCAN+rVV10": -2.52, "optB88-vdW": -2.19, "RPBE": -2.2, "range": "0.33 eV, 14% of their mean size (0.33 eV without RPBE)", "signs": "agree"}, "in_rev-vdW-DF2": {"bonded": "Ir to 6 Si", "bonded_on_the_clean_face": "Ir to 4 Ir and 2 Si", "bonds_to_the_slab_Å": {"Ir1–Si(s)": [2.33], "Ir1–Si(l)": [2.34, 2.44, 2.45, 2.46, 2.46]}, "bader_charge_e": -1.6, "work_function_eV": {"the_layer_alone": 4.74, "with_it": 4.81}, "wavenumbers_cm-1": "122 149 160", "structure_Å": "Ir1 0.00 0.00 1.81; Si(s) -0.67 1.14 -0.11; Si(l) -2.30 -0.30 2.61; Si(l) 0.18 -2.31 1.00; Si(l) -1.02 1.73 3.01; Si(l) 2.21 -0.91 1.24; Si(l) 1.79 1.46 1.01"}, "doubts": ["Some of these results are doubtful; see the notes after them."], "notes_on_the_results": {"doubts": ["Ir* moves an atom of the slab or the layer by 1.0 Å, so it doesn't simply lie on the face as that was cut.", "In rev-vdW-DF2 1 of 4 starts of Ir* didn't stay as they were. The lowest of those moved an atom of the surface by 1.6 Å, 0.26 eV below the given state, which may be short-lived.", "The layer itself may not last. In rev-vdW-DF2 a structure of it in which a copy rose out of contact with the slab lay 0.23 eV lower, and was set aside."]}, "run_times": ["a search for a fragment's layers with the learned potential PET-MAD (132 atoms): 5,184 s on 16 vCPUs (AMD EPYC).", "anneals by molecular dynamics, and relaxations with a learned potential, and not DFT (120 atoms): 86 s on one shared H100.", "relaxations with a learned potential, and not DFT, 2 runs (120 to 121 atoms): 2 to 7 s each on one shared H100.", "rev-vdW-DF2 relaxation of a slab in our DFT code, 9 runs (120 to 121 atoms): 141 to 404 s each on 16 vCPUs (AMD EPYC, Intel Xeon).", "rev-vdW-DF2 single point on a slab in our DFT code, with a search for lower electronic states, 4 runs (120 to 121 atoms): 84 to 463 s each on 16 vCPUs (AMD EPYC, Intel Xeon).", "a search for a fragment's poses with the learned potential PET-MAD (121 atoms): 165 s on 16 vCPUs (AMD EPYC).", "r²SCAN+rVV10 single point on a slab in our DFT code, with a search for lower electronic states, 2 runs (120 to 121 atoms): 150 to 218 s each on 16 vCPUs (AMD EPYC, Intel Xeon).", "optB88-vdW single point on a slab in our DFT code, with a search for lower electronic states, 2 runs (120 to 121 atoms): 40 to 53 s each on 16 vCPUs (AMD EPYC, Intel Xeon).", "RPBE single point on a slab in our DFT code, with a search for lower electronic states, 2 runs (120 to 121 atoms): 37 to 92 s each on 16 vCPUs (AMD EPYC, Intel Xeon).", "rev-vdW-DF2 force constants of an adsorbate by finite differences in our DFT code (121 atoms): 222 s on 16 vCPUs (Intel Xeon)."]}